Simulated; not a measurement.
{"series": "A molecule breaks one of a surface atom's bonds (the proton's relay: none; the surface: Si(100)-(2×1), with one Cl on each dimer atom; the site: 1; the bond: to *SiCl (a dimer bond); the atom's end groups: Cl; the atom's bonds to the solid: 3; the atom's replaced neighbours: 1 Ge)", "what_changes": "the etchant", "about": "These values are gathered from the members' own records, and the series may have further members that aren't given here. A pair of members is compared in the methods that have both. The methods disagree on it if two put it in opposite orders, each by more than any stated margin, and it's otherwise too close to tell if one is within that margin. Signs are counted likewise. A percentage is null where the mean size is within the margin. Agreement between methods doesn't show that they're right.", "quantities": [{"quantity": "the adsorption energy, in eV", "methods_and_checks": ["Plane-wave PAW DFT on slabs in the DFT code, with no zero-point terms. A learned potential proposed the structures, r²SCAN+rVV10 converged them, and any other method is a single point on those. Where 17 saddles from the same search were set against experiments, mostly for small molecules on silicon and metals, r²SCAN+rVV10's energy from the gas was off by 0.38 eV on average (70% of their mean size), and too low in 16. Against seven measured activation energies of eliminations from silanes, halodisilanes and germanes in the gas, r²SCAN+rVV10 with zero-point terms was off by 0.18 eV on average (8%), and missed our mark on the changes between like reactions (0.28 eV off, or about 100% of their mean size). On those molecules ωB97M-V (7%) and CCSD(T) (5%) met our marks. The highest step of one atom's removal didn't predict the measured activation energies of eight whole etches of Si and SiO₂, and missed our mark. Three of those, all by halogens or their atoms, had a stage for which no path to a stable product was found, and the other five were off by 0.8 eV on average (about 80%). RPBE has no dispersion term, so can put a state that dispersion binds, as it does a large adsorbed molecule, far too high. The methods' agreement is therefore also counted without it."], "members": [{"member": "Cl₂", "note": "Its own record lists a doubt. A search for the etchant's first reaction there has a record of its own.", "r²SCAN+rVV10": -0.18, "HSE06-D3(BJ)": -0.19, "rev-vdW-DF2": -0.16, "RPBE": 0.13, "ωB97M-V": -0.17}, {"member": "HCl", "note": "Its own record lists a doubt.", "r²SCAN+rVV10": -0.15, "HSE06-D3(BJ)": -0.17, "rev-vdW-DF2": -0.14, "RPBE": 0.05, "ωB97M-V": -0.15}], "agreement": {"margin": 0.03, "all methods but RPBE": {"on_each_member's_sign": {"agree": 2, "disagree": 0}, "on_each_pair's_order": {"agree": 0, "disagree": 0, "too_close_to_tell": 1}}, "all methods": {"on_each_member's_sign": {"agree": 0, "disagree": 2}, "on_each_pair's_order": {"agree": 0, "disagree": 0, "too_close_to_tell": 1}}, "HSE06-D3(BJ) against r²SCAN+rVV10": {"on_each_member's_sign": {"agree": 2, "disagree": 0}, "on_each_pair's_order": {"agree": 0, "disagree": 0, "too_close_to_tell": 1}, "mean_difference": -0.015, "mean_absolute_difference_as_percent_of_the_mean_size": 9.1, "mean_absolute_difference_in_changes_between_members_as_percent_of_their_mean_size": null}, "rev-vdW-DF2 against r²SCAN+rVV10": {"on_each_member's_sign": {"agree": 2, "disagree": 0}, "on_each_pair's_order": {"agree": 0, "disagree": 0, "too_close_to_tell": 1}, "mean_difference": 0.015, "mean_absolute_difference_as_percent_of_the_mean_size": 9.1, "mean_absolute_difference_in_changes_between_members_as_percent_of_their_mean_size": null}, "ωB97M-V against r²SCAN+rVV10": {"on_each_member's_sign": {"agree": 2, "disagree": 0}, "on_each_pair's_order": {"agree": 0, "disagree": 0, "too_close_to_tell": 1}, "mean_difference": 0.005, "mean_absolute_difference_as_percent_of_the_mean_size": 3.0, "mean_absolute_difference_in_changes_between_members_as_percent_of_their_mean_size": null}, "RPBE against r²SCAN+rVV10": {"on_each_member's_sign": {"agree": 0, "disagree": 2}, "on_each_pair's_order": {"agree": 0, "disagree": 0, "too_close_to_tell": 1}, "mean_difference": 0.255, "mean_absolute_difference_as_percent_of_the_mean_size": 154.5, "mean_absolute_difference_in_changes_between_members_as_percent_of_their_mean_size": null}}}, {"quantity": "the reaction energy, in eV", "methods_and_checks": ["Plane-wave PAW DFT on slabs in the DFT code, with no zero-point terms. A learned potential proposed the structures, r²SCAN+rVV10 converged them, and any other method is a single point on those. Where 17 saddles from the same search were set against experiments, mostly for small molecules on silicon and metals, r²SCAN+rVV10's energy from the gas was off by 0.38 eV on average (70% of their mean size), and too low in 16. Against seven measured activation energies of eliminations from silanes, halodisilanes and germanes in the gas, r²SCAN+rVV10 with zero-point terms was off by 0.18 eV on average (8%), and missed our mark on the changes between like reactions (0.28 eV off, or about 100% of their mean size). On those molecules ωB97M-V (7%) and CCSD(T) (5%) met our marks. The highest step of one atom's removal didn't predict the measured activation energies of eight whole etches of Si and SiO₂, and missed our mark. Three of those, all by halogens or their atoms, had a stage for which no path to a stable product was found, and the other five were off by 0.8 eV on average (about 80%). RPBE has no dispersion term, so can put a state that dispersion binds, as it does a large adsorbed molecule, far too high. The methods' agreement is therefore also counted without it."], "members": [{"member": "Cl₂", "note": "Its own record lists a doubt. A search for the etchant's first reaction there has a record of its own.", "r²SCAN+rVV10": -1.66, "HSE06-D3(BJ)": -1.58, "rev-vdW-DF2": -1.48, "RPBE": -0.01, "ωB97M-V": -1.85}, {"member": "HCl", "note": "Its own record lists a doubt. It's to the lowest product found. The path's own is -0.12 eV in r²SCAN+rVV10. ", "r²SCAN+rVV10": -0.36, "HSE06-D3(BJ)": -0.34, "rev-vdW-DF2": -0.26, "RPBE": 0.68, "ωB97M-V": -0.52}], "agreement": {"margin": 0.03, "all methods but RPBE": {"on_each_member's_sign": {"agree": 2, "disagree": 0}, "on_each_pair's_order": {"agree": 1, "disagree": 0}}, "all methods": {"on_each_member's_sign": {"agree": 0, "disagree": 1, "too_close_to_tell": 1}, "on_each_pair's_order": {"agree": 1, "disagree": 0}}, "HSE06-D3(BJ) against r²SCAN+rVV10": {"on_each_member's_sign": {"agree": 2, "disagree": 0}, "on_each_pair's_order": {"agree": 1, "disagree": 0}, "mean_difference": 0.05, "mean_absolute_difference_as_percent_of_the_mean_size": 5.0, "mean_absolute_difference_in_changes_between_members_as_percent_of_their_mean_size": 4.6}, "rev-vdW-DF2 against r²SCAN+rVV10": {"on_each_member's_sign": {"agree": 2, "disagree": 0}, "on_each_pair's_order": {"agree": 1, "disagree": 0}, "mean_difference": 0.14, "mean_absolute_difference_as_percent_of_the_mean_size": 13.9, "mean_absolute_difference_in_changes_between_members_as_percent_of_their_mean_size": 6.2}, "ωB97M-V against r²SCAN+rVV10": {"on_each_member's_sign": {"agree": 2, "disagree": 0}, "on_each_pair's_order": {"agree": 1, "disagree": 0}, "mean_difference": -0.175, "mean_absolute_difference_as_percent_of_the_mean_size": 17.3, "mean_absolute_difference_in_changes_between_members_as_percent_of_their_mean_size": 2.3}, "RPBE against r²SCAN+rVV10": {"on_each_member's_sign": {"agree": 0, "disagree": 1, "too_close_to_tell": 1}, "on_each_pair's_order": {"agree": 1, "disagree": 0}, "mean_difference": 1.34, "mean_absolute_difference_as_percent_of_the_mean_size": 133.2, "mean_absolute_difference_in_changes_between_members_as_percent_of_their_mean_size": 46.9}}}]}